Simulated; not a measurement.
{"series": "Gases through monolayer 1H-MoSe₂ with one Se vacancy in the upper face", "what_changes": "the gas", "about": "These values are gathered from the members' own records, and the series may have further members that aren't given here. A pair of members is compared in the methods that have both. The methods disagree on it if two put it in opposite orders, each by more than any stated margin, and it's otherwise too close to tell if one is within that margin. Signs are counted likewise. A percentage is null where the mean size is within the margin. Agreement between methods doesn't show that they're right.", "quantities": [{"quantity": "the highest saddle on the lowest way through that was found, over the free gas and the empty sheet (negative where it's no barrier to a molecule that comes from the gas), in eV", "methods_and_checks": ["Plane-wave PAW DFT in VASP 6.6.1, on a neutral, free-standing sheet. r²SCAN+rVV10 (in TaS₂ and NbS₂, rev-vdW-DF2) relaxed the minima and paths, which the learned potential PET-MAD-S 1.6 proposed, and the other functionals are single points at its structures. Energies are static, with no zero-point terms. This kind missed four of its five marks against measurements, in r²SCAN+rVV10, one of them only for want of two rates. The barriers out of bilayer silica's cage for Ar, Kr and Xe are 1% under, 11% over and 22% over those that we infer from release temperatures on Ru (Zhong et al., Adv. Funct. Mater. 29, 1806583), so their rise from Ar to Xe is 57% too steep. Ten wells on graphene are 19% deeper in all than values scaled from graphite's, and neon's twice as deep. Three wells' heights are within 4%. Of twelve measured limits on rates through perfect sheets, ten are met, and for two we have no rate. We found no measured barrier for a known vacancy, boundary or hole, so those are unchecked. The search can miss a lower path or minimum. Eight random cases were searched again, harder and from another seed: seven gave the same within 2 meV, and one a top 16% higher. In cells 1.8 times as large, three cases on graphene and h-BN had tops and wells within 7%. The other functionals are at the main one's lattice constant, so part of their spread is strain. In graphene and h-BN, RPBE gains about 0.8 eV for each Å by which the sheet's bonds lengthen in all, which can be most of a low barrier, and rev-vdW-DF2 a third of that. On the chalcogenides that turns the relaxations' noise into up to 0.01 eV, or all of helium's well. "], "members": [{"member": "H₂", "note": "There is no barrier to give, as the learned potential found no way on which the gas came through whole and left the sheet's atoms in their places. DFT didn't test that. The search met a minimum in which the gas has broken, 0.06 eV under the free gas in r²SCAN+rVV10, which includes any change in the sheet's own form. The barrier to that wasn't calculated."}, {"member": "He", "r²SCAN+rVV10": 4.58, "HSE06+D3(BJ)": 4.52, "rev-vdW-DF2": 4.52, "RPBE+D3(0)": 4.71}, {"member": "Ne", "note": "In the well that counts as within the opening the gas lies outside the sheet, one of whose atoms is 1.6 Å from its place, so its energy includes that change.", "r²SCAN+rVV10": 6.23, "HSE06+D3(BJ)": 5.88, "rev-vdW-DF2": 6.3, "RPBE+D3(0)": 6.8}, {"member": "Ar", "r²SCAN+rVV10": 8.04, "HSE06+D3(BJ)": 7.53, "rev-vdW-DF2": 7.88, "RPBE+D3(0)": 8.48}], "agreement": {"margin": 0.05, "all methods": {"on_each_member's_sign": {"agree": 3, "disagree": 0}, "on_each_pair's_order": {"agree": 3, "disagree": 0}}, "HSE06+D3(BJ) against r²SCAN+rVV10": {"on_each_member's_sign": {"agree": 3, "disagree": 0}, "on_each_pair's_order": {"agree": 3, "disagree": 0}, "mean_difference": -0.307, "mean_absolute_difference_as_percent_of_the_mean_size": 4.9, "mean_absolute_difference_in_changes_between_members_as_percent_of_their_mean_size": 13.0}, "rev-vdW-DF2 against r²SCAN+rVV10": {"on_each_member's_sign": {"agree": 3, "disagree": 0}, "on_each_pair's_order": {"agree": 3, "disagree": 0}, "mean_difference": -0.05, "mean_absolute_difference_as_percent_of_the_mean_size": 1.5, "mean_absolute_difference_in_changes_between_members_as_percent_of_their_mean_size": 6.6}, "RPBE+D3(0) against r²SCAN+rVV10": {"on_each_member's_sign": {"agree": 3, "disagree": 0}, "on_each_pair's_order": {"agree": 3, "disagree": 0}, "mean_difference": 0.38, "mean_absolute_difference_as_percent_of_the_mean_size": 6.0, "mean_absolute_difference_in_changes_between_members_as_percent_of_their_mean_size": 12.7}}}, {"quantity": "the lowest unbonded minimum that was found at the opening before any hump of the way through, from above, over the free gas and the empty sheet (negative where it binds), in eV", "methods_and_checks": ["Plane-wave PAW DFT in VASP 6.6.1, on a neutral, free-standing sheet. r²SCAN+rVV10 (in TaS₂ and NbS₂, rev-vdW-DF2) relaxed the minima and paths, which the learned potential PET-MAD-S 1.6 proposed, and the other functionals are single points at its structures. Energies are static, with no zero-point terms. This kind missed four of its five marks against measurements, in r²SCAN+rVV10, one of them only for want of two rates. The barriers out of bilayer silica's cage for Ar, Kr and Xe are 1% under, 11% over and 22% over those that we infer from release temperatures on Ru (Zhong et al., Adv. Funct. Mater. 29, 1806583), so their rise from Ar to Xe is 57% too steep. Ten wells on graphene are 19% deeper in all than values scaled from graphite's, and neon's twice as deep. Three wells' heights are within 4%. Of twelve measured limits on rates through perfect sheets, ten are met, and for two we have no rate. We found no measured barrier for a known vacancy, boundary or hole, so those are unchecked. The search can miss a lower path or minimum. Eight random cases were searched again, harder and from another seed: seven gave the same within 2 meV, and one a top 16% higher. In cells 1.8 times as large, three cases on graphene and h-BN had tops and wells within 7%. The other functionals are at the main one's lattice constant, so part of their spread is strain. In graphene and h-BN, RPBE gains about 0.8 eV for each Å by which the sheet's bonds lengthen in all, which can be most of a low barrier, and rev-vdW-DF2 a third of that. On the chalcogenides that turns the relaxations' noise into up to 0.01 eV, or all of helium's well. "], "members": [{"member": "H₂", "r²SCAN+rVV10": -0.072, "HSE06+D3(BJ)": -0.119, "rev-vdW-DF2": -0.076, "RPBE+D3(0)": -0.097}, {"member": "He", "r²SCAN+rVV10": -0.02, "HSE06+D3(BJ)": -0.036, "rev-vdW-DF2": -0.025, "RPBE+D3(0)": -0.031}, {"member": "Ne", "r²SCAN+rVV10": -0.086, "HSE06+D3(BJ)": -0.065, "rev-vdW-DF2": -0.053, "RPBE+D3(0)": -0.056}, {"member": "Ar", "r²SCAN+rVV10": -0.152, "HSE06+D3(BJ)": -0.197, "rev-vdW-DF2": -0.135, "RPBE+D3(0)": -0.142}], "agreement": {"margin": 0.02, "all methods": {"on_each_member's_sign": {"agree": 3, "disagree": 0, "too_close_to_tell": 1}, "on_each_pair's_order": {"agree": 5, "disagree": 0, "too_close_to_tell": 1}}, "HSE06+D3(BJ) against r²SCAN+rVV10": {"on_each_member's_sign": {"agree": 3, "disagree": 0, "too_close_to_tell": 1}, "on_each_pair's_order": {"agree": 5, "disagree": 0, "too_close_to_tell": 1}, "mean_difference": -0.0218, "mean_absolute_difference_as_percent_of_the_mean_size": 39.1, "mean_absolute_difference_in_changes_between_members_as_percent_of_their_mean_size": 56.8}, "rev-vdW-DF2 against r²SCAN+rVV10": {"on_each_member's_sign": {"agree": 3, "disagree": 0, "too_close_to_tell": 1}, "on_each_pair's_order": {"agree": 5, "disagree": 0, "too_close_to_tell": 1}, "mean_difference": 0.0102, "mean_absolute_difference_as_percent_of_the_mean_size": 17.9, "mean_absolute_difference_in_changes_between_members_as_percent_of_their_mean_size": 32.9}, "RPBE+D3(0) against r²SCAN+rVV10": {"on_each_member's_sign": {"agree": 3, "disagree": 0, "too_close_to_tell": 1}, "on_each_pair's_order": {"agree": 5, "disagree": 0, "too_close_to_tell": 1}, "mean_difference": 0.001, "mean_absolute_difference_as_percent_of_the_mean_size": 23.0, "mean_absolute_difference_in_changes_between_members_as_percent_of_their_mean_size": 45.4}}}]}